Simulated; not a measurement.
{"formula": "ScHf3N2", "space_group": "P-3m1", "property": "electric field gradients and quadrupole couplings", "method": {"name": "r²SCAN", "program": "dft", "known_error": "In our tests on 74 crystals, 83 quadrupole couplings of various elements lay typically 10% from the measured ones, and within 25% four times in five, though small ones can be far off."}, "notes": ["The gradients are for atoms at rest. Vzz is the tensor's principal value of largest size. A coupling is the size of eQVzz/h, for the isotope's tabulated quadrupole moment Q (Stone, IAEA, INDC(NDS)-0833, 2021). A site's number counts its element's sites in the structure's order.", "Spin–orbit coupling is left out, which can move the gradients at and beside Hf. In our tests it moved some heavy elements' by next to nothing, and Bi's in Bi₂Se₃ by over half."], "caution": "Some of these results are doubtful; see the notes after them.", "values": {"sites": {"Sc": {"Vzz_1e21_V_per_m2": -0.21, "asymmetry": 0.0, "Vzz_axis": "along c", "isotope": "45Sc", "quadrupole_coupling_size_MHz": 1.1, "highest_NQR_line_MHz": 0.236}, "Hf": {"Vzz_1e21_V_per_m2": -2.4, "asymmetry": 0.81, "isotope": "177Hf", "quadrupole_coupling_size_MHz": 195, "highest_NQR_line_MHz": 38.9}, "N1": {"Vzz_1e21_V_per_m2": -0.16, "asymmetry": 0.0, "isotope": "14N", "quadrupole_coupling_size_MHz": 0.079, "highest_NQR_line_MHz": 0.059}, "N2": {"Vzz_1e21_V_per_m2": -0.45, "asymmetry": 0.09, "isotope": "14N", "quadrupole_coupling_size_MHz": 0.223, "highest_NQR_line_MHz": 0.172}}}, "structure": {"cell": {"a": 6.456, "c": 5.189}, "sites": [["Sc", "2d", "1/3", "2/3", 0.2448], ["Hf", "6i", 0.1671, 0.8329, 0.7602], ["N", "1a", 0, 0, 0], ["N", "3e", 0.5, 0, 0]], "relaxed_in": "r²SCAN", "starting_structure": "a calculated one from the Alexandria database"}, "ground_state": {"method": "r²SCAN", "program": "dft", "energy_above_hull_meV_per_atom": 100, "magnetic_order": "none"}, "notes_on_the_results": {"notes": ["At Hf, N1 and N2, a coarser mesh of k-points may change the gradient by up to a quarter, or by 0.04 × 10²¹ V/m² where it is small.", "Where the asymmetry is near 1, Vzz's sign and axis say little."]}, "run_times": {"this_property": ["r²SCAN single point with electric field gradients (12 atoms, 1,200 k-points): 14 s on 16 vCPUs (AMD EPYC).", "r²SCAN single point with electric field gradients (12 atoms, 576 k-points): 34 s on 4 vCPUs (AMD EPYC).", "Together these used 6.0 vCPU-minutes."]}}